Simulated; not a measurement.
{"formula": "Ta2O5", "space_group": "C2/c", "property": "point defect", "of": {"defect": "interstitial Al"}, "method": {"name": "DD-RSH-CAM supercell at one k-point, with the atoms relaxed from where r²SCAN left them after a search in PBEsol, and corrected for its size, with r²SCAN's changes of energy in a larger supercell of 168 atoms", "program": "VASP 6.6.1, with our DFT code for the band gap and the permittivities, and pydefect 0.10.1 for the correction", "known_error": "This sort of defect wasn't checked systematically, but donors' levels deeper than 0.1 eV were 0.4 eV from measured ones on average, and anion vacancies' 0.2 eV; those tests had no larger supercell and no relaxation in the hybrid. This method failed a later check on impurities of many sorts, though it would have passed without the cases in Ge. It missed 6 of 24 measured levels, and we allowed at most a fifth. With each missed one put at a band edge, it was off by 19% of the gap on average, and a guess of mid-gap by 28%. That leaves out 82 more, which it hadn't settled or hadn't been run for. Of the 17 in hosts other than Ge it missed 3, and was off by 14%, against that guess's 25%."}, "notes": ["Charges from +3 to +1 were calculated, in a supercell of 70 atoms whose images lie 9.7 Å apart. There, at one mean-value k-point, away from Γ, VASP relaxed 20 defect structures with PBEsol, and then, with r²SCAN, the best at each charge that the defect held. A relaxation stops, often at its first step in the second functional, once it is predicted to gain under 4 meV more in the first or 8 meV in the second, and that gain is counted. One that runs out of steps may have up to 50 meV left. The size correction (after Kumagai and Oba) uses a static permittivity of 20 to 47 by axis.", "VASP then relaxed the perfect cell and three of the defect's structures in DD-RSH-CAM, on the same lattice. The perfect cell's atoms moved by up to 0.07 Å, which gained 0.40 eV, and the defect's structures were given the same moves beforehand. The valence-band top is the perfect cell's highest level, moved by r²SCAN's step from its k-point to the true top. The gap of 5.71 eV is DD-RSH-CAM's by our DFT code on r²SCAN's structure, plus the 0.03 eV by which relaxing widened it at the cell's k-point. These values leave out spin–orbit coupling, which narrows the ground state's gap by 0.04 eV. DD-RSH-CAM's share of exact exchange falls from 100% at short range to 20% at long range, which is the inverse of the crystal's electronic permittivity, and is half way between at 0.3 Å. Where a band edge is made of d levels whose shell isn't full, DD-RSH-CAM's gap can be far too wide: by 1 to 3 eV in the monoxides from MnO to NiO (Liu et al., 2020, J. Phys.: Condens. Matter 32, 015502). In our tests it is 0.7 eV too wide in TiO₂, whose shell is empty, and in LiCoO₂, whose cobalt has no moment, it is 6.5 eV where HSE06 gives 4.2.", "Each charge's spin was chosen at a k-point that splits degenerate levels, and in PBEsol unless another came close there, so a higher one may be the true one. Only its likeliest places were calculated, so a lower one may have been missed. Only the nearest neighbours are listed, so longer bonds may be left out.", "The remaining notes are on the crystal's structure and ground state.", "In a wide-gap oxide of Ti, V, Nb, Ta, Mo or W, the gap in r²SCAN is typically 0 to 15% below the measured edge of absorption, by our tests."], "caution": "Some of these results are doubtful; see the notes after them.", "structure": {"cell": {"a": 12.82, "b": 4.867, "c": 5.534, "beta": 103.83}, "sites": [["Ta", "8f", 0.1403, 0.2463, 0.2653], ["O", "4e", 0, 0.1032, 0.25], ["O", "8f", 0.1103, 0.4452, 0.975], ["O", "8f", 0.2049, 0.0707, 0.6276]], "relaxed_in": "r²SCAN", "starting_structure": "a calculated one from the Open Quantum Materials Database"}, "values": {"host_band_gap_eV": 5.71, "stable_charges": null, "transition_levels": [{"charges": "+3/+2", "above_valence_band_eV": 4.72, "below_conduction_band_eV": 0.99}, {"charges": "+2/+1", "above_valence_band_eV": null, "below_conduction_band_eV": null}, {"charges": "+1/0", "above_valence_band_eV": null, "below_conduction_band_eV": null}], "capture_of_a_carrier": {"charge_before": 2, "captures": "hole", "zero_phonon_line_eV": 4.72, "relaxation_energy_eV": 1.02, "mean_phonon_energy_meV": 88, "huang_rhys_factor": 11.7, "classical_barrier_to_nonradiative_capture_eV": 3.35, "emission_peak_if_radiative_eV": 3.7, "emission_width_at_300_K_eV": 0.73}}, "ground_state": {"method": "r²SCAN", "program": "our DFT code", "energy_above_hull_meV_per_atom": 0, "magnetic_order": "none"}, "notes_on_the_results": {"notes": ["With r²SCAN, VASP also relaxed the states that are stable or nearly so in a larger supercell, of 168 atoms whose images lie 12.8 Å apart, and corrected them likewise. That changed their energies by +0.13 eV at +3 and 0.00 eV at +2. DD-RSH-CAM wasn't run in that cell, and its energies at those charges are given the same changes. A still larger cell might move a level by up to as much again, either way.", "As the Fermi level rises through the gap, the defect's charge seems to go from +3 to +2, then +1, then 0. (+3/+2) lies 4.72 eV above the valence-band top and 0.99 eV below the conduction-band bottom. (+2/+1) isn't settled: at a charge of +1, a further electron may well be held like the one before it, but this method can't show by how much. (+1/0) isn't settled: at a charge of +1, a further electron may well be held like the one before it, but this method can't show by how much. It isn't known whether the defect can turn negative.", "Counting from the valence-band top, the study from r²SCAN's energies, in HSE06's gap of 4.7 eV, has (+3/+2) at 3.99 eV; (+2/+1) not settled; (+1/0) not settled. That puts (+3/+2) 0.71 eV below HSE06's conduction-band bottom. That study's energy at a charge of +2 isn't plain r²SCAN's, whose self-interaction tends to spread a carrier. The trapped electron's energy is taken from its orbital, as calculated in the same structure without that carrier. Not all of that study's levels are settled.", "At a charge of +3, it has 6 O at 1.84 to 2.06 Å. At a charge of +2, with one unpaired electron and 82% of the atoms' spin on one Ta, it has 6 O at 1.83 to 2.10 Å.", "At a charge of +1 it can rearrange, but the best such structure that was found misses being stable by 0.22 eV where it comes nearest: it has 6 O at 1.80 to 1.98 Å.", "The defect's own relaxation in DD-RSH-CAM gained 0.08 eV at +3, 0.09 eV at +2 and 0.18 eV at +1. With self-interaction taken out, the study in r²SCAN traps an electron 0.71 eV from the conduction-band bottom, at a charge of +2. Methods can differ by half an eV or more on such a carrier, even on one structure.", "At a charge of +2 the defect can capture a hole from the valence-band top, which frees 4.72 eV. The atoms then move, by 1.8 amu^½ Å in mass-weighted distance, and give 1.02 eV to phonons, so the emission peaks at 3.70 eV. Of that relaxation, 0.35 eV is the correction for the cell's size, mostly for the ions' polarisation beyond it. The motion and its forces are only those within the cell. By the forces that set off that motion, the phonons' mean energy is 88 meV, and so the Huang–Rhys factor is 12. That makes the band 0.70 eV wide at half its height in the cold, and 0.73 eV at 300 K. The two states' parabolas cross 3.4 eV up, which is the classical barrier to capture without light. Any error in DD-RSH-CAM's gap passes into these energies. Stiff modes rule the phonons' mean energy, so the Huang–Rhys factor is a lower bound. This hybrid's light wasn't checked against measurement.", "These further numbers aren't settled. By DD-RSH-CAM's own states, at +3, +2 and +1, (+2/+1) lies 0.10 eV inside the conduction band.", "This defect has no settled list of stable charges in HSE06 or DD-RSH-CAM, so the functionals aren't compared on those, or on whether it has donor or acceptor levels. The one level that can be compared is (+3/+2): r²SCAN, HSE06 and DD-RSH-CAM put it 85%, 89% and 83% of the way up their gaps, and differ by 6% of the gap. Levels that aren't settled in r²SCAN, HSE06 or DD-RSH-CAM are left out of this comparison, and the functionals may differ more on those. These results aren't independent: each hybrid starts from r²SCAN's structures and spins and tries no other charge, and r²SCAN takes HSE06's band edges.", "Across a series of dopants between the atoms in this crystal, r²SCAN, HSE06 and DD-RSH-CAM mostly agree on the trend of the levels that all three give as values. Among 7 dopants, 13 pairs of those levels have the same charges and lie at least 5% of the gap apart in some functional, and all three put 11 of these pairs in the same order. That leaves out any level that one of them doesn't settle, on which they may agree less. On whether a dopant can turn positive, negative, both or neither anywhere in the gap, they agree for 6 of the 6 whose stable charges all three give."]}, "run_times": {"this_property": ["Our DFT code, r²SCAN DFPT permittivity and Born charges with their ground state (14 atoms, 60 k-points, further k-points of its own for the field's response): 9 s on 16 vCPUs (Intel Xeon).", "Our DFT code, RPA@r²SCAN dielectric matrix at one q-point with its ground state (14 atoms, 6 k-points, 699 empty bands, 150 eV screening cutoff): 12 s on 16 vCPUs (AMD EPYC).", "Our DFT code, DD-RSH-CAM single point (14 atoms, 36 k-points): 28 s on 16 vCPUs (AMD EPYC).", "Our DFT code, DD-RSH-CAM's screened stand-in single point with band energies (14 atoms, 36 k-points, bands at 7 k-points): 66 s on 16 vCPUs (AMD EPYC).", "Our DFT code, r²SCAN single point (14 atoms, 60 k-points): 4 s on 4 vCPUs (AMD EPYC).", "Our DFT code, HSE06 single point with band energies (14 atoms, 36 k-points, bands at 7 k-points): 61 s on 16 vCPUs (AMD EPYC).", "Our DFT code, r²SCAN single point with band energies (14 atoms, 120 k-points, bands at 4 k-points): 8 s on 4 vCPUs (AMD EPYC).", "Our DFT code, r²SCAN DFPT Γ-point phonons, permittivity and Born charges with their ground state (14 atoms, 60 k-points, further k-points of its own for the field's response): 23 s on 16 vCPUs (AMD EPYC).", "pydefect, finite-size charge corrections, 34 runs: 1 to 4 s each on 4 vCPUs, summing to 80 s.", "Its runs, timed or not, include those on the perfect crystal, and the semilocal search for the defect's structures."]}}